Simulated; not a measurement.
{"formula": "Pb2Bi2Se5", "space_group": "P-3m1", "property": "band gap", "method": {"name": "HSE06, without phonons or spin–orbit coupling, but for the values that name the coupling", "program": "dft", "known_error": "In our tests on 56 compounds of Tl, Pb or Bi, HSE06 without spin–orbit coupling missed the measured gap by 0.5 eV on average, and was usually too wide."}, "notes": ["The change that spin–orbit coupling makes to the gap is from HSE06 made self-consistent with it.", "The gap with the coupling is the one to compare with measurement.", "In our tests on 16 gaps under 4 eV, HSE06 with the coupling was 0.2 eV narrower than measured on average, and it can be 1 eV narrower in an ionic crystal.", "The remaining notes are on the crystal's structure and ground state.", "The ground state's two gaps alone don't show whether spin–orbit coupling has inverted the bands."], "caution": "Some of these results are doubtful; see the notes after them.", "values": {"band_gap_eV": 0.92, "gap_type": "direct", "valence_top_at": "Γ", "conduction_bottom_at": "Γ", "least_direct_gap_eV": 0.92, "band_gap_with_spin_orbit_eV": 0.28, "least_direct_gap_with_spin_orbit_eV": 0.28}, "structure": {"cell": {"a": 4.223, "c": 16.877}, "sites": [["Pb", "2d", "1/3", "2/3", 0.1089], ["Bi", "2c", 0, 0, 0.3298], ["Se", "1a", 0, 0, 0], ["Se", "2d", "1/3", "2/3", 0.4186], ["Se", "2d", "1/3", "2/3", 0.7833]], "relaxed_in": "r²SCAN+rVV10", "starting_structure": "a calculated one from the Materials Project"}, "ground_state": {"method": "r²SCAN+rVV10", "program": "dft", "energy_above_hull_meV_per_atom": 3, "band_gap_eV": 0.73, "band_gap_with_spin_orbit_eV": 0.15, "magnetic_order": "none"}, "notes_on_the_results": {"notes": ["In so narrow a gap the coupling may have inverted the bands, which this calculation doesn't check."]}, "run_times": {"this_property": ["HSE06 single point with band energies, 2 runs (9 atoms, bands at 5 k-points): 20 s (36 k-points) and 29 s (98 k-points) on 16 vCPUs (AMD EPYC).", "HSE06+SOC single point (9 atoms, 36 k-points): 1.8 min on 16 vCPUs (AMD EPYC).", "HSE06+SOC single point with band energies, 2 runs (9 atoms, 36 k-points, bands at 3 k-points): 2.1 min each on 32 vCPUs (AMD EPYC).", "Together these used 2.9 vCPU-hours."]}}